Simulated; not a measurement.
{"formula": "HfNiPt6", "space_group": "P4/mmm", "property": "altermagnetism and spin splitting", "method": {"name": "r²SCAN", "program": "dft", "known_error": "Its classing of a given order agreed with a second analysis for all 137 antiferromagnets in our tests, so it is as sure as the calculated order and structure."}, "notes": ["The values leave out spin–orbit coupling.", "The remaining notes are on the crystal's structure and ground state.", "A non-collinear magnetic order, of which none was calculated, may be lower.", "r²SCAN can give a metal moments that are too large, or that the real one lacks, and can choose the wrong order."], "values": {"is_altermagnet": false, "largest_spin_moment_within_a_sphere_μB": 1.14}, "structure": {"cell": {"a": 5.575, "c": 3.93}, "sites": [["Hf", "1a", 0, 0, 0], ["Ni", "1c", 0.5, 0.5, 0], ["Pt", "2f", 0, 0.5, 0], ["Pt", "4k", 0.2535, 0.2535, 0.5]], "relaxed_in": "r²SCAN", "starting_structure": "a calculated one from the Alexandria database"}, "ground_state": {"method": "r²SCAN", "program": "dft", "energy_above_hull_meV_per_atom": 16, "magnetic_order": "antiferromagnetic"}, "notes_on_the_results": {"notes": ["In the calculated order, spins are parallel out to 3.93 Å, and opposed in all of the Ni–Ni pairs at 5.57 Å and in all at 6.82 Å. The real crystal's pattern can be another.", "It isn't an altermagnet, since a translation takes one spin's atoms to the other's, which makes the two spins' bands the same at every k-point. None of the orders that were searched is one."]}}